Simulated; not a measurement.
{"formula": "La12Fe6Sb", "space_group": "Im-3", "property": "Bader charges", "method": {"name": "r²SCAN, with Bader's analysis of the density", "program": "our DFT code", "known_error": "In our tests on over 100 crystals, our DFT code's and VASP's mean charges of an element differed by 0.01 e in the median, and by about 0.3 e at most, in perchlorates, where our DFT code's match a calculation with all the electrons."}, "notes": ["Sites are numbered by element in the order of the structure's list, and are given only where an element's atoms differ by 0.05 e or more.", "A range is over the atoms of one site, which the magnetic order or its distortion makes unlike.", "A Bader charge is not an oxidation state: in a salt it's usually smaller, and in an alloy it also counts how the atoms share the space.", "Our own script averages the atoms' charges, and gives any maximum of the density on a bond between two like atoms of a non-metal or metalloid to those atoms.", "Electrons between the atoms, as in an electride, count as an atom's unless the density has a maximum there.", "The values leave out spin–orbit coupling.", "The remaining notes are on the crystal's structure and ground state.", "r²SCAN puts the magnetic metals Cr, Fe and Co too low in energy beside many of their compounds, so one that has been made can seem unstable, most of all where that element is among its competing phases.", "A non-collinear magnetic order, of which none was calculated, may be lower.", "r²SCAN can give a metal moments that are too large, or that the real one lacks, and can choose the wrong order."], "caution": "The crystal's structure or ground state is in some doubt; see the notes after the results.", "values": {"mean_charges_e": {"La": 0.81, "Fe": -1.25, "Sb": -1.84}, "charges_of_unlike_sites_e": {"La": {"from": 0.77, "to": 0.84}}, "mean_basin_volumes_Å3": {"La": 29.3, "Fe": 24.5, "Sb": 47.8}, "electrons_outside_the_atoms_per_formula_unit": 0.36}, "structure": {"cell": {"a": 10.323}, "sites": [["La", "24g", 0, 0.1961, 0.3014], ["Fe", "12e", 0.1063, 0, 0.5], ["Sb", "2a", 0, 0, 0]], "relaxed_in": "r²SCAN", "starting_structure": "a guess, made by putting other elements into a known structure and scaling its cell"}, "ground_state": {"method": "r²SCAN", "program": "our DFT code", "energy_above_hull_meV_per_atom": 177, "magnetic_order": "antiferromagnetic", "kind_of_order_is_decided_in_this_method": false}, "notes_on_the_results": {"notes": ["The density has maxima away from the nuclei, whose 0.36 electrons per formula unit belong to no atom.", "The remaining notes are on the crystal's structure and ground state.", "The magnetic order is undecided, since the lowest states are too close to rank with confidence.", "In its magnetic order, a distortion strains the crystal by up to 0.8% and shifts atoms by up to 0.04 Å, which is averaged out in the structure that is given."]}, "run_times": {"this_property": ["Our DFT code, r²SCAN single point with Bader charges (38 atoms, 108 k-points, spin-polarised): 19 min on 16 vCPUs (Intel Xeon)."]}}